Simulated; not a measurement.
{"formula": "TlSmS2", "space_group": "R-3m", "property": "Seebeck coefficient against doping and temperature", "of": {"carriers": "holes"}, "method": {"name": "Boltzmann equation at a constant relaxation time, on r²SCAN's bands with spin–orbit coupling and without rVV10", "program": "VASP 6.6.1 and BoltzTraP2 26.3.1", "known_error": "In our only tests with gaps over 1 eV in r²SCAN, on three oxides and TiCoSb, whose gaps reach 2.2 eV, it fell short of all 14 measured coefficients, typically by a third."}, "notes": ["The bands are VASP's, with its own PAW files, since our DFT code can't give spin–orbit coupling with the PAW files that we made to hold 4f in the core. So their gap without the coupling can differ from the ground state's.", "BoltzTraP2 interpolated the bands from 392 k-points that symmetry leaves distinct, and misses further points near the edges by about 1 meV.", "Each mass is that of one parabolic band with as many holes and the same conductivity or Seebeck coefficient.", "The values without an axis are for grains of all orientations side by side.", "While one sign of carrier conducts, the coefficient depends on how the relaxation time changes with energy, and not on its length. The second set of values has scattering in proportion to the density of states, which in doped crystals missed measurements by more, nearly always falling short, and sometimes had the wrong sign.", "Doping only moves the Fermi level in the static crystal's bands, which is crude at 10²¹ per cm³. Phonon drag and polarons are left out, and whether the crystal can be so doped or so heated isn't calculated.", "The remaining notes are on the crystal's structure and ground state.", "Sm is calculated as trivalent, with its 4f electrons held in the core, so their moment and levels are left out. Its PAW file is pslibrary's, regenerated with an added f projector that was set by agreement with VASP.", "Sm's empty 4f level may really lie below the conduction band, and narrow the gap.", "The gap in r²SCAN+rVV10 is typically 20 to 30% too narrow, by our tests.", "The ground state's values with spin–orbit coupling are our DFT code's without it, plus the changes that VASP finds in r²SCAN, since our DFT code can't add it with our PAW files that hold 4f electrons in the core."], "caution": "Some of these results are doubtful; see the notes after them.", "values": {"net_doping_per_cm3": [1e+18, 1e+19, 1e+20, 1e+21], "seebeck_coefficient_microvolt_per_K": {"300 K": [367, 181, 56, null], "600 K": [461, 267, 106, null], "900 K": [520, 324, 150, null]}, "seebeck_coefficient_with_scattering_by_density_of_states_microvolt_per_K": {"300 K": [314, 136, 27, null], "600 K": [404, 212, 60, null], "900 K": [457, 262, 91, null]}, "seebeck_coefficient_by_axis_microvolt_per_K": {"a": {"300 K": [369, 183, 58, null], "600 K": [465, 271, 111, null], "900 K": [526, 331, 158, null]}, "c": {"300 K": [366, 180, 54, null], "600 K": [458, 264, 102, null], "900 K": [514, 319, 144, null]}}, "conductivity_over_relaxation_time_1e18_per_ohm_m_s": {"300 K": [0.079, 0.77, 6.7, null], "600 K": [0.073, 0.72, 6.4, null], "900 K": [0.067, 0.67, 6.1, null]}, "conductivity_over_relaxation_time_by_axis_1e18_per_ohm_m_s": {"a": {"300 K": [0.053, 0.52, 4.7, null], "600 K": [0.05, 0.5, 4.6, null], "900 K": [0.048, 0.47, 4.5, null]}, "c": {"300 K": [0.13, 1.3, 11, null], "600 K": [0.12, 1.2, 10, null], "900 K": [0.11, 1.1, 9.4, null]}}, "fermi_level_below_the_valence_band_top_eV": {"300 K": [-0.04, 0.03, 0.19, null], "600 K": [-0.15, -0.02, 0.17, null], "900 K": [-0.27, -0.09, 0.14, null]}, "conductivity_mass_in_electron_masses": {"300 K": [0.36, 0.37, 0.42, null], "600 K": [0.39, 0.39, 0.44, null], "900 K": [0.42, 0.42, 0.46, null]}, "seebeck_mass_in_electron_masses": {"300 K": [0.37, 0.38, 0.41, null], "600 K": [0.39, 0.39, 0.42, null], "900 K": [0.41, 0.41, 0.44, null]}, "highest_power_factor_over_relaxation_time_1e10_W_per_m_K2_s": {"300 K": 2.7, "600 K": 7.4, "900 K": 17}, "doping_at_that_power_factor_per_cm3": {"300 K": 2e+19, "600 K": 7e+19, "900 K": 7e+20}, "seebeck_coefficient_at_that_power_factor_microvolt_per_K": {"300 K": 136, "600 K": 130, "900 K": 74}, "with_a_coefficient_of_at_least_100_microvolt_per_K": {"highest_power_factor_over_relaxation_time_1e10_W_per_m_K2_s": {"900 K": 14}, "doping_at_that_power_factor_per_cm3": {"900 K": 3e+20}, "seebeck_coefficient_at_that_power_factor_microvolt_per_K": {"900 K": 102}}, "gap_of_these_bands_eV": 1.81}, "structure": {"cell": {"a": 4.081, "c": 22.326}, "sites": [["Tl", "3a", 0, 0, 0], ["Sm", "3b", 0, 0, 0.5], ["S", "6c", 0, 0, 0.2349]], "relaxed_in": "r²SCAN+rVV10", "starting_structure": "a calculated one from the Materials Project"}, "ground_state": {"method": "r²SCAN+rVV10", "program": "our DFT code", "energy_above_hull_meV_per_atom": 0, "magnetic_order_without_4f_moments": "none"}, "notes_on_the_results": {"notes": ["The bands have a gap of 1.81 eV, against a gap of 1.83 eV without spin–orbit coupling. The 4f electrons of Sm are held in the core. That leaves out their moments, which would scatter the carriers, and their levels, which may lie in the gap and trap them.", "Within 0.3 eV of their top, the valence bands have maxima at the zone-boundary point k = (0, 0, 1.5) (one valley). Here k is in the reciprocal axes of the conventional cell. Valleys with a barrier of under 15 meV between them count as one.", "A null Seebeck coefficient at one doping is where the Fermi level would lie over 0.5 eV beyond the gap, which wasn't calculated.", "The highest power factor is sought among the dopings of 10¹⁷ to 10²¹ per cm³ that give the coefficient the carriers' own sign, and leave the Fermi level within 0.5 eV of the gap. At 900 K it is still rising at one of those limits. At 900 K its coefficient is under 100 μV/K in size, so the carriers' own conduction of heat would leave a poor thermoelectric."]}, "run_times": {"this_property": ["VASP, r²SCAN single point, 2 runs (4 atoms): 18 s (49 k-points, light settings) and 33 s (242 k-points) on 4 vCPUs (AMD EPYC).", "VASP, r²SCAN single point with band energies (4 atoms, 100 k-points, bands at 111 k-points): 80 s on 4 vCPUs (AMD EPYC).", "VASP, r²SCAN+SOC single point with band energies, 3 runs (4 atoms, 100 k-points): from 3.1 min (bands at 48 k-points) to 7.4 min (bands at 206 k-points) on 16 vCPUs (AMD EPYC), summing to 17 min.", "BoltzTraP2, band interpolation and Boltzmann transport (4 atoms, 5 bands, 392 irreducible k-points): 9 s on 4 vCPUs (AMD EPYC).", "BoltzTraP2, band interpolation and search for valleys (4 atoms, 5 bands, 392 irreducible k-points): 6 s on 4 vCPUs (AMD EPYC).", "Together these used 4.8 vCPU-hours."]}}